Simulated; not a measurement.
{"formula": "GaAl7O12", "space_group": "R-3", "property": "point defect", "of": {"defect": "Mn on Ga's site"}, "method": {"name": "r²SCAN supercell at one k-point, searched from several starting structures in PBEsol, corrected for its size, and set against HSE06's band edges, with the energies of the states that are stable or nearly so from a larger supercell of 160 atoms", "program": "VASP 6.6.1, with our DFT code for the band edges and the permittivity, and pydefect 0.10.1 for the correction", "known_error": "Twenty-nine levels of Ti to Cu, nearly all in tetrahedral semiconductors, were 0.2 eV from measured ones on average, but both in gaps of over 3.5 eV were 0.8 too high; formation energies were 0.5 eV off for Schottky and Frenkel pairs, nearly all in halides, and a like calculation of neutral oxygen vacancies was 0.8 eV off; those tests had no larger supercell."}, "notes": ["Charges from +4 to −4 were calculated, in a supercell of 80 atoms whose images lie 9.6 Å apart. There, at one mean-value k-point, away from Γ, VASP relaxed 58 defect structures with PBEsol, and then, with r²SCAN, the best at each charge that the defect held. A relaxation stops, often at its first step in the second functional, once it is predicted to gain under 4 meV more in the first or 8 meV in the second, and that gain is counted. One that runs out of steps may have up to 50 meV left. The size correction (after Kumagai and Oba) uses a static permittivity of 9.6 to 12.0 by axis.", "The remaining notes are on the crystal's structure and ground state.", "The gap in r²SCAN is typically 20 to 30% too narrow, by our tests."], "caution": "Some of these results are doubtful; see the notes after them.", "values": {"host_band_gap_eV": 7.4, "stable_charges": [1, 0, -1, -3], "transition_levels": [{"charges": "+1/0", "above_valence_band_eV": 3.24, "below_conduction_band_eV": 4.16}, {"charges": "0/-1", "above_valence_band_eV": 4.18, "below_conduction_band_eV": 3.22}, {"charges": "-1/-3", "above_valence_band_eV": 7.38, "below_conduction_band_eV": 0.02}], "formation_energy_with_fermi_level_at_valence_band_top_eV": {"+1": -2.75, "0": 0.49, "-1": 4.67, "-2": 12.33, "-3": 19.44, "-4": null}, "formation_energy_with_fermi_level_in_mid_gap_eV": 0.49, "growth_for_these_energies": {"favours_the_defect": "most", "chemical_potentials_from_elements_at_0_K_eV": {"Mn": -2.27, "Ga": -2.31}, "in_equilibrium_with": ["the phases into which the crystal would decompose, in its place", "solid Al₂O₃ from the Materials Project", "solid Mn₃O₄", "solid Mn₅O₈ from the Materials Project"]}, "unpaired_electrons": {"+1": 3, "0": 4, "-1": 5, "-3": 5}, "capture_of_a_carrier": {"charge_before": 1, "captures": "electron", "zero_phonon_line_eV": 4.16, "relaxation_energy_eV": 1.4, "mean_phonon_energy_meV": 88, "huang_rhys_factor": 15.8, "classical_barrier_to_nonradiative_capture_eV": 1.37, "emission_peak_if_radiative_eV": 2.77, "emission_width_at_300_K_eV": 0.85}}, "structure": {"cell": {"a": 9.575, "c": 13.056}, "sites": [["Ga", "6c", 0, 0, 0.1435], ["Al", "6c", 0, 0, 0.3511], ["Al", "18f", 0.0017, 0.5011, 0.1475], ["Al", "18f", 0.0024, 0.5004, 0.3514], ["O", "18f", 0.0005, 0.347, 0.7513], ["O", "18f", 0.0025, 0.1565, 0.2523], ["O", "18f", 0.0138, 0.179, 0.5833], ["O", "18f", 0.0139, 0.8276, 0.0815]], "relaxed_in": "r²SCAN", "starting_structure": "an ordered model of a disordered alloy, made by putting other elements into a structure from the Materials Project or the Crystallography Open Database and relaxing it with the learned potential PET-OMat"}, "ground_state": {"method": "r²SCAN", "program": "our DFT code", "energy_above_hull_meV_per_atom": 8, "magnetic_order": "none"}, "notes_on_the_results": {"notes": ["Aligned by the mean electrostatic potential, HSE06's valence-band top lies 0.88 eV below r²SCAN's, and its conduction-band bottom 0.15 eV above r²SCAN's, whose gap is 6.37 eV with the supercell's settings. Unless it is said below, a deep level stays put while those edges move, so its depth changes by that edge's shift.", "With r²SCAN, VASP also relaxed the states that are stable or nearly so in a larger supercell, of 160 atoms whose images lie 11.9 Å apart, and corrected them likewise. That changed their energies by −0.02 eV at +1, 0.00 eV at 0, −0.02 eV at −1, −0.08 eV at −2 and +0.04 eV at −3. The results include those changes, while the structures, the relaxation that follows a capture and any other state's energy are the first cell's. Counting from the valence-band top, the first cell alone gave (+1/0) at 3.23 eV; (0/−1) at 4.20 eV; (−1/−3) at 7.35 eV.", "The level (−1/−3) takes more than one electron at once (negative U), and there the charge −2 lies 0.27 eV higher.", "At a charge of +1, with three unpaired electrons and 95% of the atoms' spin on one Mn, it has 6 O at 1.88 to 1.95 Å, where Ga had 6 O at 1.90 to 2.06 Å. At a charge of 0, with four unpaired electrons and 95% of the atoms' spin on one Mn, it has 6 O at 1.91 to 2.14 Å, where Ga had 6 O at 1.90 to 2.06 Å. At a charge of −1, with five unpaired electrons and 94% of the atoms' spin on one Mn, it has 6 O at 2.00 to 2.23 Å, where Ga had 6 O at 1.90 to 2.06 Å. At a charge of −3, with five unpaired electrons and 89% of the atoms' spin on one Mn, it has 6 O at 2.00 to 2.36 Å, where Ga had 6 O at 1.90 to 2.06 Å, and lies 0.3 Å off the site, and one Ga atom has moved 0.9 Å towards the defect's site.", "These energies put the crystal 8 meV per atom above its competing phases of other formulas, which is within the functional's error, so it is taken as level with them, which narrows the chemical potentials' range or fixes them.", "At a charge of +1 the defect can capture an electron from the conduction-band bottom, which frees 4.16 eV. The atoms then move, by 1.4 amu^½ Å in mass-weighted distance, and give 1.40 eV to phonons, so the emission peaks at 2.77 eV. Of that relaxation, 0.48 eV is the correction for the cell's size, mostly for the ions' polarisation beyond it. The motion and its forces are only those within the cell. By the forces that set off that motion, the phonons' mean energy is 88 meV, and so the Huang–Rhys factor is 16. That makes the band 0.83 eV wide at half its height in the cold, and 0.85 eV at 300 K. The two states' parabolas cross 1.4 eV up, which is the classical barrier to capture without light. Any error in HSE06's gap passes into these energies. Stiff modes rule the phonons' mean energy, so the Huang–Rhys factor is a lower bound. This isn't the light of a transition within Mn's own d or f shells, which wasn't calculated. The electron is taken from its band's edge, though by this method it first traps itself in this crystal, by 0.56 eV, which would lower the zero-phonon line by as much. In our tests in GaN, this method's emission peaks were 0.15 to 0.9 eV too low.", "Where Mn has a partly filled d or f shell, its levels are less sure, since r²SCAN misplaces such a shell. That near the conduction-band bottom, and at so high a charge, (−1/−3) may not lie in the gap at all, given the error of the correction for the cell's size.", "With the Fermi level at the valence-band top, the formation energy is −1.62 eV at a charge of +4. By these runs that charge is never stable, and in a larger cell the defect may not keep it.", "O₂ is taken as no richer than at 1000 K and 1 bar, and all else is at 0 K. Elemental Mn is taken as antiferromagnetic, body-centred cubic δ-Mn. That came out below α-Mn, the real form at room temperature, in the collinear magnetic orders that we calculated. With the Fermi level less than 2.75 eV above the valence-band top, or near enough to the conduction-band bottom, its energy is below zero, so it would form until it had pushed the Fermi level back.", "At a charge of −4, where it isn't stable, the last carriers may be the band's own, which only so small a cell holds near the defect. The size correction reaches 2.0 eV in the first supercell, so the energy at a charge of −4 is less sure. The level (−1/−3) lies inside r²SCAN's own conduction band, and would leave the gap if it moved with that edge to HSE06's. By this method, the last electron at a charge of −3 is bound hardly more deeply, if at all, than one that traps itself in the perfect crystal, which gains 0.56 eV with its self-interaction avoided. So it may belong or pass to the host, and that charge may not be stable. Only the nearest neighbours are listed, so longer bonds may be left out. HSE06 often makes so wide a gap too narrow, by a few tenths of an eV or, in the widest, by over 2 eV, so levels may lie further from one edge or both than is given, and one just inside the true gap may be missed. The edges' error also passes into the formation energies of charged states, and of those with a shallow or localised carrier.", "At one or more charges, the potentials at the distant atoms, on which the correction for the supercell's size is aligned, disagree among themselves. So that correction is unusually uncertain there, and the values that it's likeliest to spoil aren't given."]}, "run_times": {"this_property": ["Our DFT code, r²SCAN single point (40 atoms, 32 k-points): 21 s on 4 vCPUs (AMD EPYC 7R32).", "Our DFT code, HSE06 single point with band energies (40 atoms, 3×3×3 k-mesh, bands at 4 k-points): 71 s on 16 vCPUs (AMD EPYC 9R45).", "Our DFT code, r²SCAN single point with band energies (40 atoms, 54 k-points, bands at 4 k-points): 31 s on 4 vCPUs (AMD EPYC 7R43).", "Our DFT code, r²SCAN DFPT Γ-point phonons, permittivity and Born charges with their ground state (40 atoms, 32 k-points, further k-points of its own for the field's response): 69 s on 16 vCPUs (AMD EPYC).", "pydefect, finite-size charge corrections, 62 runs: 2 to 3 s each on 4 vCPUs, summing to 2.3 min.", "Its runs, timed or not, include those on the perfect crystal, and any on an element, but not those behind its hull of competing phases."]}}